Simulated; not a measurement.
{"formula": "InAl2P3", "space_group": "Cc", "property": "point defect", "of": {"defect": "P vacancy", "site": ["P", "4a", 0.137, 0.093, 0.3906]}, "method": {"name": "r²SCAN supercell at one k-point, searched from several starting structures in PBEsol, corrected for its size, and set against HSE06's band edges", "program": "VASP 6.6.1, with our DFT code for the band edges and the permittivity, and pydefect 0.10.1 for the correction", "known_error": "Seven anion vacancies' levels were 0.6 eV from measured ones on average; formation energies were 0.5 eV off for Schottky and Frenkel pairs, nearly all in halides, and a like calculation of neutral oxygen vacancies was 0.8 eV off."}, "notes": ["The remaining notes are on the crystal's structure and ground state.", "The gap in r²SCAN is typically 20 to 30% too narrow, by our tests."], "caution": "Some of these results are doubtful; see the notes after them.", "structure": {"cell": {"a": 6.87, "b": 11.917, "c": 6.865, "beta": 109.34}, "sites": [["In", "4a", 0, 0.0863, 0], ["Al", "4a", 0.0002, 0.4172, 1], ["Al", "4a", 0.0007, 0.2535, 0.5006], ["P", "4a", 0.1067, 0.4179, 0.3672], ["P", "4a", 0.1331, 0.2609, 0.869], ["P", "4a", 0.137, 0.093, 0.3906]], "relaxed_in": "r²SCAN", "starting_structure": "a calculated one from the Alexandria database"}, "values": {"host_band_gap_eV": 2.32, "stable_charges": [3, 1, 0, -1], "transition_levels": [{"charges": "+3/+1", "above_valence_band_eV": 0.18, "below_conduction_band_eV": 2.14}, {"charges": "+1/0", "above_valence_band_eV": 1.43, "below_conduction_band_eV": 0.89}, {"charges": "0/-1", "above_valence_band_eV": 1.52, "below_conduction_band_eV": 0.8}], "formation_energy_with_fermi_level_at_valence_band_top_eV": {"+3": 1.03, "+2": 1.36, "+1": 1.39, "0": 2.82, "-1": 4.34, "-2": 6.86, "-3": 9.44}, "formation_energy_with_fermi_level_in_mid_gap_eV": 2.55, "growth_for_these_energies": {"favours_the_defect": "most", "chemical_potentials_from_elements_at_0_K_eV": {"P": -0.76}, "in_equilibrium_with": ["elemental In", "solid InP from the Materials Project"]}, "opposite_growth": {"chemical_potentials_from_elements_at_0_K_eV": {"P": 0.0}, "in_equilibrium_with": ["elemental P"], "adds_to_formation_energy_eV": 0.75}, "unpaired_electrons": {"+3": 0, "+1": 0, "0": 1, "-1": 0}, "capture_of_a_carrier": {"charge_before": 0, "captures": "hole", "zero_phonon_line_eV": 1.43, "relaxation_energy_eV": 0.39, "mean_phonon_energy_meV": 24, "huang_rhys_factor": 16.6, "classical_barrier_to_nonradiative_capture_eV": 0.69, "emission_peak_if_radiative_eV": 1.04, "emission_width_at_300_K_eV": 0.35}}, "ground_state": {"method": "r²SCAN", "program": "our DFT code", "energy_above_hull_meV_per_atom": 3, "magnetic_order": "none"}, "notes_on_the_results": {"notes": ["Charges from +3 to −3 were calculated, in a supercell of 48 atoms whose images lie 10.5 Å apart. There, at one mean-value k-point, away from Γ, VASP relaxed 21 defect structures with PBEsol, and then, with r²SCAN, the best at each charge that the defect held. A relaxation stops, often at its first step in the second functional, once it is predicted to gain under 4 meV more in the first or 8 meV in the second, and that gain is counted. One that runs out of steps may have up to 50 meV left. The size correction (after Kumagai and Oba) uses a static permittivity of 10.4 to 10.5 by axis. Of three sites it is on the one that is lowest at a charge of +3, by 0.24 and 0.28 eV in PBEsol. Its other charges were started only there, and on another site its levels may differ.", "Aligned by the mean electrostatic potential, HSE06's valence-band top lies 0.29 eV below r²SCAN's, and its conduction-band bottom 0.06 eV above r²SCAN's, whose gap is 1.96 eV with the supercell's settings. Unless it is said below, a deep level stays put while those edges move, so its depth changes by that edge's shift.", "The level (+3/+1) takes more than one electron at once (negative U), and there the charge +2 lies 0.15 eV higher.", "At a charge of +3, its 2 nearest Al (at first 2.36 Å away) move about 0.55 Å outwards, and its 2 nearest In (at first 2.54 Å away) move about 0.5 Å outwards. At a charge of +1, its 2 nearest Al (at first 2.36 Å away) move by 0.2 to 0.4 Å outwards, and its 2 nearest In (at first 2.54 Å away) move about 0.4 Å inwards. At a charge of 0, with one unpaired electron and 55% of the atoms' spin on one In and one Al, its 2 nearest Al (at first 2.36 Å away) move about 0.05 Å outwards, and its 2 nearest In (at first 2.54 Å away) move by 0.2 to 0.7 Å inwards. At a charge of −1, its 2 nearest Al (at first 2.36 Å away) move about 0.15 Å inwards, and its 2 nearest In (at first 2.54 Å away) move about 0.5 Å inwards.", "At a charge of −3 it or the atoms near it can rearrange, but the best such structure that was found misses being stable by 0.45 eV where it comes nearest: its 2 nearest Al (at first 2.36 Å away) move about 0.55 Å inwards, and its 2 nearest In (at first 2.54 Å away) move about 0.5 Å inwards.", "These energies put the crystal 3 meV per atom above its competing phases of other formulas, which is within the functional's error, so it is taken as level with them, which narrows the chemical potentials' range or fixes them.", "At a charge of 0 the defect can capture a hole from the valence-band top, which frees 1.43 eV. The atoms then move, by 4.9 amu^½ Å in mass-weighted distance, and give 0.39 eV to phonons, so the emission peaks at 1.04 eV. Of that relaxation, 0.07 eV is the correction for the cell's size, mostly for the ions' polarisation beyond it. The motion and its forces are only those within the cell. By the forces that set off that motion, the phonons' mean energy is 24 meV, and so the Huang–Rhys factor is 17. That makes the band 0.23 eV wide at half its height in the cold, and 0.35 eV at 300 K. The two states' parabolas cross 0.69 eV up, which is the classical barrier to capture without light. Any error in HSE06's gap passes into these energies. Stiff modes rule the phonons' mean energy, so the Huang–Rhys factor is a lower bound. In our tests in GaN, this method's emission peaks were 0.15 to 0.9 eV too low.", "That near the valence-band top, and at so high a charge, (+3/+1) may not lie in the gap at all, given the error of the correction for the cell's size.", "The size correction reaches 2.0 eV, so the energy at a charge of −3 is less sure. The level (+3/+1) lies inside r²SCAN's own valence band, and would leave the gap if it moved with that edge to HSE06's. The charge 0 is stable by only 0.04 eV, which is within this method's error, so it may not be stable at all."]}, "run_times": {"this_property": ["Our DFT code, r²SCAN single point (12 atoms, 36 k-points): 9 s on 4 vCPUs (Intel Xeon 6975P-C).", "Our DFT code, HSE06 single point (12 atoms, 36 k-points): 42 s on 16 vCPUs (AMD EPYC).", "Our DFT code, r²SCAN single point with band energies (12 atoms, 80 k-points, bands at 4 k-points): 13 s on 4 vCPUs (Intel Xeon Platinum 8375C).", "Our DFT code, r²SCAN DFPT Γ-point phonons, permittivity and Born charges with their ground state (12 atoms, 4×4×4 k-mesh, 6×6×6 k-mesh for the density and further k-points of its own for the field's response): 7 s on one H100 GPU.", "pydefect, finite-size charge corrections, 26 runs: 2 to 3 s each on 4 vCPUs (Intel Xeon), summing to 54 s.", "Its runs, timed or not, include those on the perfect crystal, and any on an element, but not those behind its hull of competing phases."]}}